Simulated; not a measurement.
{"formula": "Ni2RhBi4", "space_group": "C2/m", "property": "orbital make-up of the electronic states", "method": {"name": "r²SCAN, with Löwdin's projections of the states", "program": "our DFT code", "known_error": "In our tests on 61 crystals, our DFT code and VASP agreed within 0.05 eV on a centre and 1 point on a share nine times in ten, but another choice of orbitals often changes a share by 10 to 60% of itself, and typically moves a centre by 0.1 eV, or by 0.3 for an early metal's d and 0.7 for a metal's p."}, "notes": ["Our DFT code projects the states on free atoms' orbitals, made orthogonal by Löwdin's method, and our own script averages over energy, so counts and shares are approximate.", "A shell's centre is the mean energy of the middle 80% of its filled states, over all its element's atoms, and its marks are the means around their 10% and 90% points. Its count includes its share of the bonds, so a formally empty shell has one too.", "Energies are from the Fermi level, and states are counted down to −12 eV, or −17 for Bi 6s and Bi 6p. A shell may have gaps between its marks, so its centre is a mean and needn't be a level. Weight in a distant band can pull a mark far out, and the centre too.", "Densities of states are of both spins, and are converged to about 5%, except beside narrow peaks and in dips. Those at the Fermi level are averaged over about 0.1 eV, so beside a steep edge they take in its tail.", "The rest of the states lies in shells that aren't named, such as most elements' outer s, or in no orbital, as between the atoms. Most metals' empty p shells aren't projected on, so their neighbours' counts and shares take in part of that weight.", "These states are calculated without spin–orbit coupling, which would split Bi 6p."], "structure": {"cell": {"a": 12.994, "b": 4.034, "c": 6.922, "beta": 121.08}, "sites": [["Ni", "4i", 0.2506, 0, 0.2575], ["Rh", "2a", 0, 0, 0], ["Bi", "4i", 0.1303, 0, 0.4699], ["Bi", "4i", 0.3705, 0, 0.0425]], "relaxed_in": "r²SCAN", "starting_structure": "a calculated one from the Alexandria database"}, "values": {"filled_shells": {"Ni 3d": {"electrons_per_atom": 8.9, "centre_eV": -1.87, "lower_mark_eV": -3.1, "upper_mark_eV": -0.9}, "Rh 4d": {"electrons_per_atom": 8.5, "centre_eV": -2.53, "lower_mark_eV": -4.4, "upper_mark_eV": -1.0}, "Bi 6s": {"electrons_per_atom": 1.8, "centre_eV": -11.17, "lower_mark_eV": -12.5, "upper_mark_eV": -6.7}, "Bi 6p": {"electrons_per_atom": 3.2, "centre_eV": -3.21, "lower_mark_eV": -5.8, "upper_mark_eV": -0.8}}, "states_at_the_fermi_level_per_eV_per_atom": 0.5, "mean_states_per_eV_per_atom_in_ranges_from_the_fermi_level": {"−1.5 to 0 eV": 0.88, "−0.3 to 0 eV": 0.51, "0 to 0.3 eV": 0.48, "0 to 1.5 eV": 0.45}, "shares_at_the_fermi_level_percent": {"Bi 6p": 44, "Ni 3d": 27, "Rh 4d": 18, "Bi 6s": 5, "the rest": 5}, "states_at_the_fermi_level_per_eV_per_atom_of_its_element": {"Ni 3d": 0.48, "Rh 4d": 0.64, "Bi 6s": 0.045, "Bi 6p": 0.39}}, "ground_state": {"method": "r²SCAN", "program": "our DFT code", "energy_above_hull_meV_per_atom": 41, "magnetic_order": "none"}, "notes_on_the_results": {"notes": ["Within 1.5 eV of the Fermi level the density of states, per eV and atom and averaged over about 0.1 eV, is highest (2.25) at the lower end of that range. Within 1.5 eV of the Fermi level it is lowest (0.40) at +1.25 eV."]}, "run_times": {"this_property": ["Our DFT code, r²SCAN single point with density of states (7 atoms, 9×9×9 k-mesh, 17×17×17 k-mesh for the density of states): 67 s on 16 vCPUs (AMD EPYC)."]}}